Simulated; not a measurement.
{"formula": "CaLaMgAg", "space_group": "P4mm", "property": "a calculation that gave no result", "of": {"calculation": "magnetocrystalline anisotropy", "settings": {"functional": "r2SCAN", "self-consistent": false}}, "method": {"name": "magnetocrystalline anisotropy, for the crystal as relaxed in r²SCAN", "program": "dft"}, "caution": "The crystal's structure or ground state is in some doubt; see the notes after the results.", "structure": {"cell": {"a": 3.822, "c": 7.874}, "sites": [["Ca", "1a", 0, 0, 0], ["La", "1a", 0, 0, 0.463], ["Mg", "1b", 0.5, 0.5, 0.7342], ["Ag", "1b", 0.5, 0.5, 0.224]], "relaxed_in": "r²SCAN", "starting_structure": "a calculated one from the Alexandria database"}, "ground_state": {"method": "r²SCAN", "program": "dft", "energy_above_hull_meV_per_atom": 38, "magnetic_order": "ferromagnetic", "kind_of_order_is_decided_in_this_method": false}, "notes_on_the_results": {"notes": ["The anisotropy is not settled, since the spins' response to spin–orbit coupling could not be solved.", "The remaining notes are on the crystal's structure and ground state.", "The magnetic order is undecided, since a rougher run with opposed spins, which are slight within the atomic spheres, ended near or below parallel spins and wasn't followed up. DFT often gives a metal weak moments that the real one lacks, so this one's may not be real."]}, "run_times": {"this_calculation": ["r²SCAN single point with force-theorem magnetic anisotropy, stopped by an error (4 atoms, 432 k-points, spin-polarised): 33 s on 16 vCPUs (AMD EPYC)."]}}